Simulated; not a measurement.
{"formula": "HgAs2", "space_group": "C2/m", "property": "band gap", "method": {"name": "HSE06, without phonons or spin–orbit coupling, but for the values that name the coupling", "program": "dft", "known_error": "In our tests HSE06 closed several narrow gaps, of up to 0.3 eV, and an optical one of 0.75 eV. A zero can also be false where the real crystal has a lower symmetry."}, "values": {"band_gap_eV": 0.0, "band_gap_with_spin_orbit_eV": 0.0}, "structure": {"cell": {"a": 8.097, "b": 3.63, "c": 10.056, "beta": 102.35}, "sites": [["Hg", "4i", 0.1453, 0, 0.0956], ["As", "4i", 0.1367, 0, 0.5847], ["As", "4i", 0.435, 0, 0.2709]], "relaxed_in": "r²SCAN+rVV10", "starting_structure": "a calculated one from the Alexandria database"}, "ground_state": {"method": "r²SCAN+rVV10", "program": "dft", "energy_above_hull_meV_per_atom": 18, "band_gap_eV": 0.0, "band_gap_with_spin_orbit_eV": 0.0, "magnetic_order": "none"}, "notes_on_the_results": {"notes": ["When HSE06 is made self-consistent with spin–orbit coupling, there is still no gap."]}, "run_times": {"this_property": ["HSE06 single point with band energies (6 atoms, 120 k-points, bands at 7 k-points): 1.9 min on 16 vCPUs (AMD EPYC).", "r²SCAN+SOC single point with band energies (6 atoms, 200 k-points, with a search for the band edges over many further k-points): 17 s on 16 vCPUs (AMD EPYC).", "HSE06+SOC single point with band energies (6 atoms, 120 k-points, bands at 2 k-points): 18 min on 16 vCPUs (AMD EPYC).", "r²SCAN single point (6 atoms, 80 k-points): 7 s on 4 vCPUs (AMD EPYC).", "r²SCAN single point (6 atoms, 735 k-points): 8 s on 16 vCPUs (AMD EPYC).", "r²SCAN single point with band energies (6 atoms, 384 k-points, bands at 432 k-points): 9 s on 16 vCPUs (AMD EPYC).", "Together these used 5.5 vCPU-hours."]}}